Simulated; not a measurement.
{"formula": "AgInSiSe4", "space_group": "I-4", "property": "Pockels effect", "method": {"name": "r²SCAN perturbation theory for χ⁽²⁾, the Raman tensors and the Born charges, and r²SCAN+rVV10 finite displacements for the vibrations at Γ, in a clamped cell at 0 K and at low optical frequency", "program": "The DFT code, with our own scripts for combining those by Veithen, Gonze and Ghosez's formula", "known_error": "In our tests on ten bulk crystals with gaps over 1.5 eV in r²SCAN, a main entry was typically 16% from the measured one and 0.6 to 1.3 times it, but three or four times off against films of AlN and GaN, and other entries were rougher."}, "notes": ["r is in Voigt's notation, with x, y and z along a, b and c. Symmetry gives the entries that aren't listed, and all change sign in the inverted crystal.", "Each largest value is over all polarisations of the light and directions of the field. The field's sense, which isn't given, is the one that makes r positive, and its parts' signs follow that.", "A field E changes the refractive index n by −n³rE/2.", "The remaining notes are on the crystal's structure and ground state.", "r²SCAN+rVV10 puts Cu's and Ag's filled d levels too high, so such a compound's gap is typically 0.6 to 1.1 eV too narrow, and can close."], "values": {"largest_r_pm_per_V": 5.05, "largest_n3r_pm_per_V": 95.5, "largest_n3r_over_the_permittivity_along_the_field_pm_per_V": 9.68, "of_the_largest_r": {"light_polarised": "at θ = 54° from z and φ = −31° from x", "field": "at θ = 57° from z and φ = −33° from x", "electrons_part_pm_per_V": 4.1, "ions_part_pm_per_V": 0.95, "clamped_permittivity_along_the_field": 9.92, "vibrations_that_give_most": [{"frequency_cm-1": 102, "part_pm_per_V": 0.41, "kinetic_energy": "52% on Se and 39% on In"}, {"frequency_cm-1": 142, "part_pm_per_V": 0.33, "kinetic_energy": "65% on Se and 33% on Ag"}, {"frequency_cm-1": 46, "part_pm_per_V": 0.32, "kinetic_energy": "45% on Ag, 37% on Se and 18% on In"}]}, "r_pm_per_V": {"r41": -3.97, "r63": -3.74, "r13": 2.05, "r51": 1.97}, "electrons_parts_pm_per_V": {"r41": -2.95, "r63": -2.91, "r13": 2.03, "r51": 2.06}, "ions_parts_pm_per_V": {"r41": -1.01, "r63": -0.83, "r13": 0.02, "r51": -0.09}, "refractive_indices_for_light_polarised": {"across c": 2.67, "along c": 2.651}}, "structure": {"cell": {"a": 5.755, "c": 10.716}, "sites": [["Ag", "2a", 0, 0, 0], ["In", "2c", 0, 0.5, 0.25], ["Si", "2b", 0, 0, 0.5], ["Se", "8g", 0.1952, 0.2497, 0.6287]], "relaxed_in": "r²SCAN+rVV10", "starting_structure": "a calculated one, made by putting other elements into a structure from the Materials Project or the Crystallography Open Database and relaxing it with the learned potential PET-OMat"}, "ground_state": {"method": "r²SCAN+rVV10", "program": "dft", "energy_above_hull_meV_per_atom": 0, "magnetic_order": "none"}, "notes_on_the_results": {"notes": ["The electrons' response keeps r²SCAN's own gap, which is about 1.8 eV on its k-mesh, though a mesh can miss the band edges. The cell is clamped, as above its acoustic resonances, so the part that a piezoelectric strain adds is left out.", "The product n³r is largest for about the same light and field as r.", "The ratio of n³r to the clamped permittivity along the field is largest for about the same light and field as r."]}, "run_times": {"this_property": ["r²SCAN DFPT Raman tensors and χ⁽²⁾ with their ground state (7 atoms, 4×4×4 k-mesh, 7×7×7 k-mesh for the density and further k-points of its own for the field's response): 3.3 min on 16 vCPUs (AMD EPYC).", "r²SCAN+rVV10 finite-difference Γ-point phonons with their ground state (7 atoms, 5×5×5 k-mesh): 4.9 min on 4 vCPUs (Intel Xeon Platinum 8259CL).", "r²SCAN DFPT permittivity and Born charges with their ground state (7 atoms, 5×5×5 k-mesh, further k-points of its own for the field's response): 13 s on 16 vCPUs (AMD EPYC).", "Together these used 75 vCPU-minutes."]}}